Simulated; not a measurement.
{"formula": "Ni3Cu3Zn2", "space_group": "Pmmm", "property": "optical response and colour of a metal", "method": {"name": "r²SCAN", "program": "dft", "known_error": "In our tests on 21 metals, its reflectance near 633 nm missed the measured one by 4 percentage points in the median, but by 19 to 28 in copper, TiN and AuAl₂, and in an earlier test by 38 in VN."}, "notes": ["The spectrum is that of independent particles, without local fields or spin–orbit coupling. The free electrons' damping isn't calculated, but taken as 0.1 eV. The transitions between bands are smeared by 0.1 eV, and their lifetimes, which would smooth peaks and dips, are left out.", "A reflectance is a flat surface's at normal incidence, and the colour is that of its mirror reflection in daylight. They and ε are means over polarisations. The film is free-standing and has that mean ε, and the sunlight is AM1.5G. The sphere is far smaller than the wavelength, and a value for a range is a mean over photon energy.", "r²SCAN puts the filled d bands of Cu too high, so any transitions from them begin too low, in a true metal by some tenths of an eV.", "The lowest plasmon is taken as the first energy at which ε₁ rises through zero with an ε₂ under 2, or under 5 if that zero is sharp. The strongest peak of energy loss can lie far higher. Over 8 eV ε₁ often grazes zero, so the plasmon can be many eV wide, and another zero could have counted. Its energy hasn't been tested against measurement."], "structure": {"cell": {"a": 3.583, "b": 3.66, "c": 6.93}, "sites": [["Ni", "1a", 0, 0, 0], ["Ni", "1c", 0, 0, 0.5], ["Ni", "1f", 0.5, 0.5, 0], ["Cu", "1h", 0.5, 0.5, 0.5], ["Cu", "2r", 0, 0.5, 0.2477], ["Zn", "2s", 0.5, 0, 0.2455]], "relaxed_in": "r²SCAN", "starting_structure": "a calculated one from the Alexandria database"}, "values": {"unscreened_plasma_energy_of_free_electrons_eV": 5.31, "least_unscreened_plasma_energy_over_polarisations_eV": 4.65, "polarisation_of_plasmon_and_onset": "along c", "lowest_plasmon_eV": 10.77, "interband_onset_eV": null, "reflectance_percent": {"450 nm": 59, "550 nm": 58, "633 nm": 62, "650 nm": 63}, "permittivity_at_633_nm": {"ε1": -7.7, "ε2": 18}, "interband_ε2": {"0.5 eV": 43, "0.75 eV": 43, "1 eV": 42, "1.25 eV": 31, "1.5 eV": 27, "2 eV": 17, "3 eV": 11, "5 eV": 6.6}, "plasmonic_quality_−ε1/ε2_at_633_nm": 0.43, "colour_CIELAB": {"L*": 81, "a*": 1, "b*": 0, "C*": 1}, "sunlight_absorbed_by_an_opaque_piece_percent": 34, "daylight_through_a_10_nm_film_percent": 24, "width_of_hyperbolic_range_eV": 0.0, "absorption_of_a_small_sphere_in_water_um2_per_um3": {"400 to 700 nm": 17, "700 to 1350 nm": 4.4}, "mean_interband_ε2_from_800_to_2500_nm": 37}, "ground_state": {"method": "r²SCAN", "program": "dft", "energy_above_hull_meV_per_atom": 14, "magnetic_order": "none"}, "notes_on_the_results": {"notes": ["The free electrons' plasma energy is 5.31 eV (5.5 along a, 4.6 along b and 5.7 along c). The plasmon is given for light polarised along c, where the crystal conducts best. With the transitions between bands, the lowest plasmon lies at 10.77 eV, where that polarisation's ε₁ rises through zero and ε₂, with the free electrons' part, is 1.8.", "For light polarised along c, the ε₂ of the transitions between bands is already over 1 at 0.3 eV, the lowest energy that is looked at, so no onset is given. A clear window, in which it stays under 1 just above the plasmon, is looked for only where the plasmon lies under 5 eV.", "At 633 nm, depending on the polarisation, it reflects 60% along a, 60% along b and 65% along c, a contrast of 6 points by the unrounded values.", "The absorption of a small sphere of it in water has no strong, clear peak between 0.5 and 5 eV, but rises to 72 μm² per μm³ by 5 eV. The sphere's plasmon needs ε₁ near −3.5 and a small ε₂.", "From 0.73 eV to 0.84 eV, ε₁ is negative for one polarisation and positive for another. But to count as hyperbolic it has to be larger in size than ε₂ in both, and no such range is 0.05 eV wide. Within that stretch it comes nearest at 0.78 eV, where ε is −34 + 34i along a, 1.8 + 55i along b and −35 + 62i along c."]}, "run_times": {"this_property": ["r²SCAN single point with independent-particle optics (8 atoms, 648 k-points, 46 empty bands, k·p interpolation between the k-points): 15 min on 4 vCPUs (AMD EPYC)."]}}